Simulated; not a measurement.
{"material": "amorphous Zn₀.₆Al₀.₄O₀.₇₃N₀.₃₁ on 4H-SiC", "family": "amorphous insulators on GaN and silicon carbide", "design": {"channel": "4H-SiC", "host": "Zn", "guest": "Al", "share": 0.4, "nitrogen": 0.3}, "what": "one cell of amorphous Zn₀.₆Al₀.₄O₀.₇₃N₀.₃₁", "formula": "Al28Zn42N22O51", "method": "Quenched from the melt with the learned potential PET-MAD, which also gave the vibrations, and relaxed with its cell in r²SCAN (our DFT code). The gap with vibrations is from one snapshot, so its difference from the gap at rest is noisy. A gap is at Γ. It passes over one filled level for every 20 anions, and up to as many empty ones that are spread over fewer than ten atoms. The optical permittivity is from r²SCAN in VASP.", "check_against_measurements": {"summary": "Barriers for holes were compared with 18 photoemission values from three groups, mostly of simple oxides on GaN. A change of insulator within one group's values was 0.63 eV off, against 1.03 eV for predicting no change, but among the metal oxides alone it was hardly better than predicting no change. Barriers for electrons failed the same check (1.6 eV off, no better than no change), and oxynitrides, the interface's own dipole and the other properties are unchecked.", "properties": {"barrier for holes": {"bar": "missed, with an error in a change of 0.63 eV, where 0.5 was allowed and predicting no change gives 1.03", "least_change_taken_as_resolved": "0.65 eV"}}, "failed": {"barrier for electrons": "an error in a change of 1.63 eV, against a bar of 0.50 and 1.60 for predicting no change"}}, "known_limit": "Against 12 measured cases on GaN and SiC, ten of this method's conduction edges were within about 0.8 eV, as often high as low. MgO's was about 3 eV too low, and that of an oxide of Al and Ti 1.5 eV too high. So a change in the barrier for electrons between insulators was no better than predicting none.", "caveats": ["By our own rule, a cell is partly crystallised if its cations' strongest Bragg peak is over half a perfect crystal's. Glassy ones have 0.15 to 0.4 of it, and some lie between.", "The hybrid's gaps of these glasses can miss those of real films by about 2 eV either way. Silica's is 9.9 eV against a measured 8.9 (Afanas'ev and Stesmans, 2000), and MgO's barriers on GaN are 2.3 eV for holes and 0.1 for electrons, against a measured 1.2 and 2.8 (Supardan and colleagues, 2019)."], "quench_ps": 15.3, "partly_crystallised": false, "density_g_cm3": 3.979, "optical_permittivity_zz": 3.652, "gap_ev": {"r2scan": 1.645, "hse06": 2.614, "dielectric_dependent_pbe0": 3.531, "dielectric_dependent_pbe0_with_vibrations": 3.422}, "cations": {"Al": {"anions_around": 4.036, "median_bond_angstrom": 1.797}, "Zn": {"anions_around": 3.357, "median_bond_angstrom": 1.956}}, "largest_force_left_ev_angstrom": 0.053, "structure_from_learned_potential": {"lattice_angstrom": [[12.457, 0.0, 0.0], [0.0, 12.457, 0.0], [0.0, 0.0, 12.457]], "sites_fractional": [["Zn", 0.3098, 0.007, 0.3603], ["Zn", 0.207, 0.5982, 0.6194], ["Al", 0.1517, 0.568, 0.8989], ["Al", 0.5399, 0.043, 0.7677], ["O", 0.0326, 0.5911, 0.9707], ["Zn", 0.1402, 0.7896, 0.7577], ["Zn", 0.7162, 0.5307, 0.3124], ["O", 0.7776, 0.1237, 0.496], ["O", 0.9628, 0.5658, 0.5899], ["Al", 0.9654, 0.5149, 0.2774], ["O", 0.7623, 0.2464, 0.9135], ["Al", 0.185, 0.835, 0.5233], ["Al", 0.796, 0.2582, 0.4554], ["Zn", 0.397, 0.5637, 0.4925], ["O", 0.882, 0.6735, 0.8401], ["Zn", 0.35, 0.3582, 0.5975], ["Zn", 0.4066, 0.213, 0.7681], ["O", 0.5208, 0.3008, 0.8393], ["O", 0.0933, 0.265, 0.4784], ["Al", 0.7771, 0.0631, 0.622], ["N", 0.491, 0.2868, 0.2552], ["O", 0.8669, 0.4022, 0.7412], ["Zn", 0.0754, 0.3191, 0.8477], ["N", 0.4318, 0.0925, 0.3951], ["Al", 0.7012, 0.797, 0.4317], ["O", 0.4982, 0.8996, 0.7701], ["O", 0.5753, 0.3983, 0.0259], ["Zn", 0.2966, 0.8252, 0.1083], ["Al", 0.5906, 0.7316, 0.0544], ["N", 0.2463, 0.7227, 0.2097], ["O", 0.4017, 0.6702, 0.3862], ["N", 0.7125, 0.643, 0.0561], ["Zn", 0.9954, 0.9619, 0.1609], ["Zn", 0.0915, 0.9526, 0.3487], ["O", 0.6687, 0.3103, 0.4256], ["O", 0.4635, 0.6936, 0.0018], ["O", 0.2716, 0.4792, 0.5332], ["O", 0.6528, 0.664, 0.374], ["N", 0.0328, 0.8472, 0.2556], ["Zn", 0.5145, 0.4196, 0.1725], ["N", 0.2881, 0.2998, 0.7217], ["O", 0.4204, 0.5002, 0.8647], ["O", 0.6233, 0.7737, 0.55], ["Al", 0.8728, 0.2821, 0.0007], ["N", 0.6966, 0.4079, 0.2247], ["O", 0.8876, 0.0346, 0.2611], ["Zn", 0.5181, 0.6733, 0.2799], ["Zn", 0.6171, 0.5163, 0.6906], ["O", 0.8135, 0.1684, 0.7137], ["O", 0.8445, 0.2097, 0.115], ["Al", 0.6848, 0.8764, 0.2157], ["Al", 0.8592, 0.4664, 0.614], ["O", 0.5728, 0.7903, 0.1828], ["Zn", 0.8344, 0.9332, 0.0044], ["Zn", 0.1966, 0.3989, 0.4086], ["Al", 0.637, 0.2834, 0.2864], ["O", 0.3114, 0.1287, 0.0863], ["O", 0.0371, 0.2527, 0.717], ["O", 0.1454, 0.6205, 0.7609], ["Al", 0.4121, 0.2413, 0.3719], ["Zn", 0.6196, 0.9936, 0.0093], ["Al", 0.7897, 0.0982, 0.1798], ["O", 0.1649, 0.429, 0.8922], ["Al", 0.5383, 0.4273, 0.8946], ["Zn", 0.6106, 0.6222, 0.5198], ["Al", 0.3866, 0.0543, 0.9906], ["O", 0.9749, 0.4145, 0.1746], ["Al", 0.1841, 0.1704, 0.4254], ["O", 0.9912, 0.2278, 0.9406], ["N", 0.9542, 0.6216, 0.1707], ["N", 0.5186, 0.5119, 0.5748], ["Al", 0.2763, 0.7304, 0.3611], ["N", 0.1753, 0.0749, 0.3127], ["O", 0.0896, 0.7983, 0.9028], ["Al", 0.9764, 0.7222, 0.9372], ["Zn", 0.5538, 0.0153, 0.376], ["N", 0.0583, 0.4636, 0.3822], ["Al", 0.3827, 0.6277, 0.9079], ["Al", 0.9581, 0.5088, 0.0672], ["O", 0.3866, 0.735, 0.8184], ["Zn", 0.5695, 0.3844, 0.5082], ["O", 0.4451, 0.2966, 0.4974], ["Al", 0.8354, 0.704, 0.1286], ["N", 0.8814, 0.0245, 0.8892], ["O", 0.7479, 0.5512, 0.5956], ["N", 0.7306, 0.9771, 0.1134], ["O", 0.8911, 0.2778, 0.3516], ["Zn", 0.1694, 0.9294, 0.9546], ["O", 0.6966, 0.1564, 0.2709], ["N", 0.232, 0.1117, 0.5578], ["O", 0.6512, 0.5017, 0.8356], ["O", 0.2722, 0.865, 0.411], ["Zn", 0.6098, 0.8636, 0.6623], ["Zn", 0.1687, 0.233, 0.6394], ["Zn", 0.9655, 0.6538, 0.7145], ["O", 0.6639, 0.0023, 0.6775], ["N", 0.8464, 0.7914, 0.472], ["O", 0.7872, 0.7801, 0.2352], ["Zn", 0.1816, 0.0213, 0.6755], ["Zn", 0.3027, 0.4063, 0.8245], ["Al", 0.4517, 0.8288, 0.911], ["O", 0.4196, 0.0803, 0.8565], ["N", 0.2279, 0.8695, 0.6601], ["Zn", 0.3299, 0.6138, 0.1342], ["Zn", 0.9518, 0.9483, 0.7693], ["Zn", 0.0763, 0.5883, 0.4641], ["Zn", 0.3633, 0.8509, 0.713], ["O", 0.8579, 0.5411, 0.3689], ["O", 0.8853, 0.9757, 0.6253], ["O", 0.4605, 0.5599, 0.1872], ["Zn", 0.177, 0.0903, 0.1571], ["Zn", 0.7823, 0.0302, 0.3741], ["Zn", 0.7104, 0.4765, 0.0812], ["Zn", 0.844, 0.3331, 0.2157], ["O", 0.8952, 0.7907, 0.0295], ["O", 0.5836, 0.8475, 0.9648], ["Zn", 0.5879, 0.2161, 0.9494], ["O", 0.5148, 0.1072, 0.0462], ["Zn", 0.4338, 0.1886, 0.1564], ["N", 0.8812, 0.3366, 0.5481], ["Zn", 0.3896, 0.1111, 0.5525], ["Zn", 0.7789, 0.4066, 0.8635], ["O", 0.4872, 0.1228, 0.665], ["Al", 0.0165, 0.0853, 0.9276], ["Al", 0.9416, 0.8639, 0.5619], ["Zn", 0.9106, 0.8117, 0.3319], ["N", 0.34, 0.9081, 0.9886], ["O", 0.6415, 0.0787, 0.8681], ["Zn", 0.0843, 0.7171, 0.1945], ["O", 0.2625, 0.6097, 0.9771], ["Al", 0.7771, 0.121, 0.8458], ["O", 0.062, 0.901, 0.497], ["Al", 0.9844, 0.3428, 0.4377], ["N", 0.6669, 0.9214, 0.3578], ["Al", 0.9049, 0.2754, 0.681], ["O", 0.2738, 0.272, 0.3694], ["N", 0.0814, 0.0258, 0.0483], ["N", 0.8501, 0.4324, 0.9995], ["Zn", 0.7628, 0.6161, 0.9136], ["O", 0.9898, 0.8058, 0.6851], ["N", 0.1856, 0.6896, 0.487], ["O", 0.0977, 0.0254, 0.8161], ["Zn", 0.8526, 0.6383, 0.4888]]}, "structure_after_r2scan": {"lattice_angstrom": [[12.308, -0.193, 0.23], [-0.193, 12.447, 0.106], [0.23, 0.106, 12.608]], "sites_fractional": [["Zn", 0.3121, 0.0161, 0.3568], ["Zn", 0.1957, 0.598, 0.6127], ["Al", 0.1422, 0.5745, 0.8871], ["Al", 0.5394, 0.0497, 0.7627], ["O", 0.0203, 0.5958, 0.9596], ["Zn", 0.1333, 0.7941, 0.7498], ["Zn", 0.7207, 0.5256, 0.3162], ["O", 0.7824, 0.1208, 0.4937], ["O", 0.9569, 0.5685, 0.586], ["Al", 0.9698, 0.514, 0.272], ["O", 0.7617, 0.2403, 0.9134], ["Al", 0.1872, 0.8388, 0.5214], ["Al", 0.7966, 0.2564, 0.4533], ["Zn", 0.3962, 0.5656, 0.4886], ["O", 0.8723, 0.6808, 0.836], ["Zn", 0.3644, 0.3789, 0.6073], ["Zn", 0.4079, 0.221, 0.7707], ["O", 0.5266, 0.3058, 0.8446], ["O", 0.0925, 0.2671, 0.474], ["Al", 0.7793, 0.0635, 0.6202], ["N", 0.4968, 0.2801, 0.2543], ["O", 0.8581, 0.4012, 0.7351], ["Zn", 0.0754, 0.3227, 0.838], ["N", 0.437, 0.0948, 0.3988], ["Al", 0.6981, 0.7943, 0.4396], ["O", 0.4914, 0.908, 0.7693], ["O", 0.574, 0.4053, 0.0339], ["Zn", 0.2981, 0.8161, 0.1015], ["Al", 0.5828, 0.7244, 0.0615], ["N", 0.2523, 0.7188, 0.2142], ["O", 0.4053, 0.6846, 0.3968], ["N", 0.7091, 0.6419, 0.0593], ["Zn", 0.9967, 0.9586, 0.158], ["Zn", 0.0963, 0.9475, 0.3443], ["O", 0.6681, 0.304, 0.4254], ["O", 0.454, 0.6623, 0.0356], ["O", 0.2674, 0.4812, 0.5326], ["O", 0.6579, 0.6577, 0.3857], ["N", 0.0372, 0.8441, 0.2512], ["Zn", 0.5216, 0.4181, 0.1808], ["N", 0.2909, 0.3068, 0.7253], ["O", 0.4179, 0.4988, 0.88], ["O", 0.6165, 0.7667, 0.5582], ["Al", 0.8725, 0.2769, 0.9962], ["N", 0.7051, 0.405, 0.2265], ["O", 0.8866, 0.0289, 0.2564], ["Zn", 0.5291, 0.6755, 0.2959], ["Zn", 0.6087, 0.5045, 0.6973], ["O", 0.8139, 0.1666, 0.7113], ["O", 0.846, 0.2067, 0.1134], ["Al", 0.685, 0.872, 0.219], ["Al", 0.8529, 0.4653, 0.6087], ["O", 0.5706, 0.7865, 0.1871], ["Zn", 0.8352, 0.9333, 0.0051], ["Zn", 0.2013, 0.3986, 0.4077], ["Al", 0.6411, 0.2778, 0.2872], ["O", 0.3127, 0.1325, 0.0848], ["O", 0.0373, 0.2634, 0.7085], ["O", 0.1297, 0.6235, 0.7505], ["Al", 0.4137, 0.2417, 0.3725], ["Zn", 0.6186, 0.9878, 0.0107], ["Al", 0.7891, 0.0935, 0.1793], ["O", 0.1566, 0.4357, 0.889], ["Al", 0.5369, 0.4293, 0.906], ["Zn", 0.6057, 0.614, 0.5299], ["Al", 0.3856, 0.0574, 0.9904], ["O", 0.9826, 0.4162, 0.1694], ["Al", 0.1832, 0.1723, 0.4246], ["O", 0.9921, 0.2256, 0.9335], ["N", 0.9525, 0.6201, 0.1655], ["N", 0.5066, 0.4974, 0.5839], ["Al", 0.2785, 0.7362, 0.3628], ["N", 0.1758, 0.078, 0.3115], ["O", 0.0821, 0.8074, 0.8929], ["Al", 0.9689, 0.7263, 0.93], ["Zn", 0.5555, 0.0137, 0.3778], ["N", 0.0649, 0.4655, 0.373], ["Al", 0.3804, 0.6263, 0.9236], ["Al", 0.9588, 0.5086, 0.0628], ["O", 0.4099, 0.7308, 0.8302], ["Zn", 0.5704, 0.3788, 0.5084], ["O", 0.4384, 0.2965, 0.4975], ["Al", 0.8343, 0.7027, 0.128], ["N", 0.883, 0.0229, 0.886], ["O", 0.7377, 0.5425, 0.5937], ["N", 0.7274, 0.974, 0.1137], ["O", 0.8945, 0.2788, 0.3489], ["Zn", 0.1693, 0.9283, 0.9532], ["O", 0.6984, 0.1502, 0.2745], ["N", 0.2329, 0.1187, 0.5562], ["O", 0.6511, 0.5055, 0.8389], ["O", 0.2729, 0.871, 0.4058], ["Zn", 0.6022, 0.866, 0.6594], ["Zn", 0.176, 0.2376, 0.6396], ["Zn", 0.958, 0.6532, 0.711], ["O", 0.6575, 0.0051, 0.6695], ["N", 0.8449, 0.7939, 0.473], ["O", 0.7876, 0.7779, 0.2343], ["Zn", 0.1895, 0.0226, 0.6732], ["Zn", 0.3001, 0.4091, 0.831], ["Al", 0.4528, 0.847, 0.9008], ["O", 0.422, 0.0876, 0.8578], ["N", 0.2359, 0.8692, 0.6548], ["Zn", 0.3585, 0.6181, 0.1685], ["Zn", 0.9528, 0.9476, 0.7667], ["Zn", 0.0781, 0.589, 0.4534], ["Zn", 0.3585, 0.8262, 0.7197], ["O", 0.8633, 0.5409, 0.3688], ["O", 0.8846, 0.9755, 0.626], ["O", 0.4662, 0.5446, 0.2366], ["Zn", 0.1735, 0.0921, 0.1565], ["Zn", 0.7834, 0.0267, 0.3749], ["Zn", 0.7148, 0.4747, 0.0832], ["Zn", 0.8517, 0.329, 0.2117], ["O", 0.8932, 0.7914, 0.0275], ["O", 0.574, 0.8373, 0.969], ["Zn", 0.5908, 0.2084, 0.9413], ["O", 0.5165, 0.1027, 0.0448], ["Zn", 0.4364, 0.1862, 0.1565], ["N", 0.8793, 0.3377, 0.5438], ["Zn", 0.3946, 0.1235, 0.5543], ["Zn", 0.784, 0.4133, 0.8659], ["O", 0.4911, 0.1364, 0.6661], ["Al", 0.0201, 0.0845, 0.9222], ["Al", 0.9408, 0.8662, 0.5611], ["Zn", 0.9091, 0.8115, 0.3297], ["N", 0.3384, 0.9091, 0.9842], ["O", 0.6421, 0.0704, 0.8634], ["Zn", 0.0875, 0.7135, 0.193], ["O", 0.2459, 0.6282, 0.9585], ["Al", 0.7801, 0.1179, 0.8442], ["O", 0.0651, 0.9033, 0.4962], ["Al", 0.9869, 0.3445, 0.4329], ["N", 0.6644, 0.9149, 0.3607], ["Al", 0.9039, 0.2784, 0.6759], ["O", 0.2766, 0.2739, 0.3642], ["N", 0.0827, 0.0277, 0.0432], ["N", 0.8522, 0.4258, 0.9996], ["Zn", 0.7491, 0.6238, 0.9128], ["O", 0.9862, 0.8074, 0.6818], ["N", 0.1833, 0.6937, 0.485], ["O", 0.1021, 0.0286, 0.8106], ["Zn", 0.8549, 0.6402, 0.4836]]}, "run_times": ["r²SCAN and HSE06 on the channel's crystal in our DFT code (8 atoms): 8 s on 16 vCPUs (Intel Xeon).", "melt, quench and vibrations of the glass with PET-MAD, 6 runs (143 atoms): 1,953 to 4,898 s each on 4 vCPUs (AMD EPYC, Intel Xeon).", "r²SCAN relaxation of the glass in our DFT code, 6 runs (143 atoms): 219 to 388 s each on 16 vCPUs (AMD EPYC, Intel Xeon).", "levels of the glass in our DFT code, once with HSE06 and twice with dielectric-dependent PBE0, 6 runs (143 atoms): 472 to 660 s each on 16 vCPUs (AMD EPYC).", "melt and quench of the insulator on the channel with PET-MAD, 10 runs (311 atoms): 677 to 2,107 s each on 16 vCPUs (AMD EPYC, Intel Xeon).", "r²SCAN relaxation of the stack in our DFT code, 10 runs (407 atoms): 187 to 512 s each on 16 vCPUs (AMD EPYC)."]}